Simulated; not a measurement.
{"formula": "NaMg2InF8", "space_group": "Cmmm", "property": "Bader charges", "method": {"name": "r²SCAN, with Bader's analysis of the density", "program": "our DFT code", "known_error": "In our tests on over 100 crystals, our DFT code's and VASP's mean charges of an element differed by 0.01 e in the median, and by about 0.3 e at most, in perchlorates, where our DFT code's match a calculation with all the electrons."}, "notes": ["Sites are numbered by element in the order of the structure's list, and are given only where an element's atoms differ by 0.05 e or more.", "A Bader charge is not an oxidation state: in a salt it's usually smaller, and in an alloy it also counts how the atoms share the space.", "Our own script averages the atoms' charges, and gives any maximum of the density on a bond between two like atoms of a non-metal or metalloid to those atoms.", "The remaining notes are on the crystal's structure and ground state.", "The gap of a halide in r²SCAN is typically 25 to 35% too narrow, by our tests."], "structure": {"cell": {"a": 6.805, "b": 6.86, "c": 6.364}, "sites": [["Na", "2a", 0, 0, 0], ["Mg", "4l", 0, 0.5, 0.2392], ["In", "2d", 0, 0, 0.5], ["F", "4i", 0, 0.3183, 0], ["F", "4j", 0, 0.3102, 0.5], ["F", "8o", 0.2113, 0, 0.2685]], "relaxed_in": "r²SCAN", "starting_structure": "a calculated one from the Alexandria database"}, "values": {"mean_charges_e": {"Na": 0.9, "Mg": 1.8, "In": 2.21, "F": -0.84}, "charges_of_unlike_sites_e": {"F1": -0.89, "F2": -0.84, "F3": -0.81}, "mean_basin_volumes_Å3": {"Na": 7.4, "Mg": 4.7, "In": 11.0, "F": 15.1}}, "ground_state": {"method": "r²SCAN", "program": "our DFT code", "energy_above_hull_meV_per_atom": 28, "magnetic_order": "none"}, "run_times": {"this_property": ["Our DFT code, r²SCAN single point with Bader charges (12 atoms, 256 k-points): 20 s on 4 vCPUs (Intel Xeon)."]}}